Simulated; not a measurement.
{"material": "amorphous SiO₂/largely crystalline HfO₂ with an oxide layer of 75% Pb and 25% Ce", "family": "dipole layers between amorphous silica and largely crystalline hafnia", "design": {"dopant": "Pb", "codopant": "Ce", "share": 25}, "added_cations_1e14_per_cm2": {"Ce": 1.81, "Pb": 5.44}, "method": "Learned potentials made this structure. NEP89 quenched the two films, and PET-MAD relaxed them, and then, with every mass set to 25 u, melted the middle of the stack at 5000 K, held it at 3200 K for 4.5 ps, cooled it to 1400 K in 9 ps and then to 100 K, and relaxed it. r²SCAN at 500 eV (PAW, Γ point, dipole correction) then relaxed it for up to 12 steps, towards 0.12 eV/Å. Atoms tagged 0 stayed where the potentials put them, and those tagged 2 moved as one body. The undoped stacks' and crystalline oxides' values were calculated beforehand in the DFT code, with the same PAW files. A threshold shift is the vacuum step of a blank, which is the same stack with a layer of HfO₂, less this stack's.", "check_against_measurements": "This method missed its check: for six elements, differences between mean shifts were 0.32 V off, where 0.25 was allowed and predicting no change gives 0.44. That supports a large change's direction, and not its size. The other quantities are unchecked. No measured shift was compared for Ce. No measured shift was compared for Pb.", "limits": "There is no silicon channel, gate metal or fixed charge, and the layer was put at the interface by hand. The potentials have no explicit long-range electrostatics. PET-MAD's energies favour large dipoles more than r²SCAN's do, so it probably exaggerates differences between layers. The slab's free faces can set its gap. The melt's height is fixed by an assumed volume for each oxide, which the added thickness mostly repeats.", "note": "This is one small glass. Its step scatters from glass to glass by 0.6 to 1.2 V, depending on the layer, so only the mean of many is a prediction. A state's shares are as the DFT code divides it among the atoms, and another division would give other shares.", "zero_of_the_shifts": "The blank only adds HfO₂ to HfO₂, which should shift nothing, yet its vacuum step lies 0.26 ± 0.05 V from that of the stack with no layer, for an unknown cause. So the zero of these shifts is unsure by about that much, and those from the blank were mostly more negative than the measured ones.", "threshold_shift_of_all_cells_V": {"mean": -0.707, "standard_error": 0.065, "cells": 122, "mean_from_the_stack_with_no_layer": -0.448}, "r2SCAN": {"vacuum_step_hafnia_less_silica_eV": -1.32, "slab_gap_eV": 1.98, "highest_filled_state_shares": {"Si": 0.01, "O": 0.87, "Hf": 0.02, "Ce": 0.01, "Pb": 0.09}, "lowest_empty_state_shares": {"Si": 0.0, "O": 0.03, "Hf": 0.0, "Ce": 0.97, "Pb": 0.0}, "threshold_shift_V": -0.099, "largest_force_left_eV_per_angstrom": 0.085, "dopants": {"Ce": {"effective_coordination_number": 4.41, "oxygen_bond_angstrom": 2.19, "share_of_its_oxygens_on_Si": 0.3, "share_of_its_oxygens_on_Hf": 0.7}, "Pb": {"effective_coordination_number": 3.22, "oxygen_bond_angstrom": 2.334, "share_of_its_oxygens_on_Si": 0.4, "share_of_its_oxygens_on_Hf": 0.7}}, "Si_O_Si_bridges": 42, "oxygens_on_one_Si": 12, "O_O_bonds": 0}, "structure_from_the_learned_potentials": {"cell_angstrom": [10.5, 10.5, 30.0], "elements": "Si O O Si Si Si Si O O Si Si O Si O O O O O O Si O O Si O O O O Si O Si O Si O O O O O O Si O O O Si O Si O Si Si O Si O Si Si O O Si O O O O O O O Si O Si O O O O O O O O O Hf Hf Hf O O O Hf O Hf O Hf O Hf Hf Hf O O O Hf O O Hf Hf O O Hf Hf O O O Hf O O Hf O O Hf O O O O O Hf Hf O O Hf O O Hf O O Hf Hf O O O O O O O O O O O Hf O O O Ce Pb Ce Pb O Pb O O O Pb Pb O Pb O O O O O", "tags": "000110000011010101110110011001011111011101001111100011011110010010101010121212222212222122112112112121211122111211212122112212222111211211211122111111111111111111", "positions_angstrom": [[0.76, 0.581, 6.089], [4.452, 4.374, 8.255], [8.65, 3.185, 6.978], [3.524, 3.733, 12.232], [9.722, 3.495, 10.591], [4.683, 7.5, 6.789], [5.706, 1.906, 6.182], [0.191, 9.733, 6.796], [2.17, 0.05, 5.437], [8.631, 1.666, 6.389], [6.18, 7.08, 10.816], [4.559, 7.144, 10.559], [9.533, 9.768, 7.939], [0.611, 5.721, 13.853], [4.379, 6.017, 6.176], [10.5, 4.506, 11.589], [1.183, 1.844, 7.015], [2.039, 0.447, 10.414], [8.294, 3.163, 11.345], [7.892, 2.774, 12.877], [5.341, 3.475, 5.917], [5.584, 10.043, 9.461], [7.169, 5.659, 13.206], [3.704, 10.429, 7.692], [3.813, 7.754, 8.145], [4.331, 0.566, 12.137], [0.27, 9.824, 11.732], [9.352, 4.511, 7.582], [2.787, 3.875, 6.278], [10.272, 5.86, 12.514], [4.206, 8.718, 5.798], [8.381, 6.729, 17.277], [10.22, 10.067, 9.348], [6.48, 6.506, 14.387], [7.24, 4.074, 13.672], [6.834, 1.497, 12.75], [7.197, 1.58, 5.639], [6.675, 8.367, 11.641], [3.199, 4.445, 9.297], [6.346, 5.781, 11.804], [8.646, 0.603, 7.632], [3.808, 4.314, 10.768], [1.56, 3.396, 7.226], [2.054, 3.38, 8.771], [3.25, 7.328, 9.598], [0.18, 7.162, 11.637], [1.197, 8.427, 11.705], [3.237, 1.247, 11.105], [2.168, 8.269, 10.358], [7.62, 7.162, 7.937], [9.89, 1.242, 5.396], [4.726, 0.668, 8.722], [5.22, 1.525, 13.144], [2.534, 2.453, 11.957], [8.622, 8.436, 7.934], [0.432, 0.419, 10.523], [7.062, 6.873, 9.445], [4.098, 1.697, 9.816], [5.315, 8.094, 16.256], [9.582, 4.357, 9.178], [0.354, 4.46, 6.947], [9.051, 2.468, 13.942], [4.675, 0.869, 5.462], [4.265, 4.461, 6.631], [10.364, 1.958, 10.51], [3.661, 10.243, 6.067], [2.503, 5.909, 9.309], [8.454, 5.859, 7.353], [2.081, 8.44, 13.031], [5.608, 1.663, 7.799], [2.975, 4.82, 13.256], [6.298, 7.531, 7.05], [7.118, 10.154, 19.277], [6.607, 1.514, 24.602], [7.825, 7.989, 20.517], [5.169, 1.512, 23.076], [7.955, 1.135, 17.842], [10.424, 5.008, 23.072], [6.281, 10.261, 22.789], [9.052, 5.006, 24.54], [3.755, 6.768, 22.596], [10.419, 1.512, 23.073], [4.606, 3.394, 18.36], [5.166, 8.514, 23.082], [3.753, 10.266, 22.593], [7.754, 10.261, 24.174], [9.013, 3.252, 22.588], [3.311, 6.58, 20.488], [7.757, 6.76, 24.174], [7.758, 3.257, 24.172], [6.58, 10.5, 16.798], [10.368, 5.017, 20.966], [3.796, 8.518, 24.554], [4.119, 3.244, 20.278], [9.638, 0.062, 18.824], [9.007, 6.762, 22.589], [3.812, 10.396, 20.449], [0.902, 1.176, 19.288], [1.355, 8.513, 24.601], [10.009, 1.43, 20.982], [2.504, 6.762, 24.178], [9.113, 3.347, 20.43], [6.29, 3.26, 22.78], [0.088, 3.079, 19.07], [2.663, 2.881, 15.66], [1.862, 4.663, 15.035], [1.041, 3.26, 22.781], [6.613, 5.008, 24.602], [8.72, 3.463, 15.743], [5.042, 1.478, 20.958], [1.588, 7.061, 19.692], [2.506, 3.26, 24.175], [2.956, 6.088, 15.867], [2.704, 1.817, 20.047], [1.033, 6.762, 22.788], [4.764, 8.447, 20.934], [1.031, 10.263, 22.787], [9.594, 6.777, 20.382], [2.502, 10.263, 24.178], [9.048, 8.512, 24.544], [8.706, 6.073, 12.905], [8.73, 9.954, 20.498], [3.797, 1.513, 24.55], [3.762, 3.259, 22.592], [6.436, 6.565, 20.162], [6.282, 6.763, 22.79], [1.36, 5.01, 24.601], [10.418, 8.513, 23.074], [5.173, 5.01, 23.077], [8.447, 8.04, 16.361], [0.148, 4.031, 15.931], [6.953, 7.026, 18.178], [9.004, 10.263, 22.587], [1.931, 9.923, 19.953], [7.79, 2.362, 19.405], [6.608, 8.511, 24.604], [9.608, 6.66, 18.36], [1.6, 0.666, 17.497], [1.355, 1.516, 24.602], [5.134, 5.133, 20.974], [5.939, 9.074, 17.957], [2.702, 4.697, 20.212], [3.801, 5.011, 24.546], [9.047, 1.507, 24.547], [5.186, 5.935, 16.599], [2.036, 8.854, 17.967], [4.777, 2.295, 16.492], [3.703, 7.158, 13.609], [4.602, 6.748, 18.935], [7.31, 10.225, 10.709], [4.873, 3.069, 12.804], [5.088, 4.216, 15.632], [8.091, 5.303, 16.559], [7.089, 8.742, 14.773], [0.933, 1.294, 15.492], [7.938, 5.277, 20.227], [1.243, 4.92, 18.403], [10.202, 8.614, 20.972], [9.429, 1.761, 16.622], [7.052, 2.615, 16.665], [4.242, 9.891, 18.518], [4.987, 1.113, 14.656]]}, "structure_after_r2SCAN": {"cell_angstrom": [10.5, 10.5, 30.0], "elements": "Si O O Si Si Si Si O O Si Si O Si O O O O O O Si O O Si O O O O Si O Si O Si O O O O O O Si O O O Si O Si O Si Si O Si O Si Si O O Si O O O O O O O Si O Si O O O O O O O O O Hf Hf Hf O O O Hf O Hf O Hf O Hf Hf Hf O O O Hf O O Hf Hf O O Hf Hf O O O Hf O O Hf O O Hf O O O O O Hf Hf O O Hf O O Hf O O Hf Hf O O O O O O O O O O O Hf O O O Ce Pb Ce Pb O Pb O O O Pb Pb O Pb O O O O O", "tags": "000110000011010101110110011001011111011101001111100011011110010010101010121212222212222122112112112121211122111211212122112212222111211211211122111111111111111111", "positions_angstrom": [[0.76, 0.581, 6.089], [4.452, 4.374, 8.255], [8.65, 3.185, 6.978], [3.514, 3.652, 12.194], [9.716, 3.467, 10.565], [4.683, 7.5, 6.789], [5.706, 1.906, 6.182], [0.191, 9.733, 6.796], [2.17, 0.05, 5.437], [8.631, 1.666, 6.389], [6.185, 7.04, 10.814], [4.566, 7.111, 10.56], [9.533, 9.768, 7.939], [0.644, 5.73, 13.838], [4.379, 6.017, 6.176], [10.47, 4.456, 11.606], [1.183, 1.844, 7.015], [2.006, 0.424, 10.284], [8.254, 3.098, 11.214], [7.827, 2.618, 12.705], [5.341, 3.475, 5.917], [5.579, 10.048, 9.472], [7.188, 5.522, 13.138], [3.704, 10.429, 7.692], [3.813, 7.754, 8.145], [4.18, 0.459, 12.083], [0.311, 9.818, 11.737], [9.352, 4.511, 7.582], [2.787, 3.875, 6.278], [10.278, 5.832, 12.508], [4.206, 8.718, 5.798], [8.582, 6.412, 17.081], [10.188, 10.02, 9.362], [6.487, 6.322, 14.34], [7.259, 3.923, 13.535], [6.725, 1.388, 12.493], [7.197, 1.58, 5.639], [6.658, 8.317, 11.662], [3.212, 4.424, 9.304], [6.371, 5.705, 11.743], [8.646, 0.603, 7.632], [3.872, 4.24, 10.75], [1.56, 3.396, 7.226], [2.054, 3.38, 8.771], [3.262, 7.313, 9.6], [0.164, 7.143, 11.623], [1.202, 8.396, 11.708], [3.168, 1.212, 11.034], [2.183, 8.248, 10.37], [7.62, 7.162, 7.937], [9.89, 1.242, 5.396], [4.726, 0.668, 8.722], [5.158, 1.351, 13.051], [2.472, 2.426, 11.878], [8.622, 8.436, 7.934], [0.416, 0.393, 10.506], [7.07, 6.878, 9.442], [4.086, 1.696, 9.803], [5.418, 7.931, 16.183], [9.582, 4.357, 9.178], [0.354, 4.46, 6.947], [8.948, 2.152, 13.744], [4.675, 0.869, 5.462], [4.265, 4.461, 6.631], [10.361, 1.933, 10.491], [3.661, 10.243, 6.067], [2.519, 5.888, 9.344], [8.454, 5.859, 7.353], [2.07, 8.382, 13.045], [5.608, 1.663, 7.799], [2.982, 4.795, 13.166], [6.298, 7.531, 7.05], [7.308, 9.922, 19.184], [6.791, 1.206, 24.434], [7.988, 7.685, 20.328], [5.353, 1.204, 22.909], [8.129, 0.858, 17.698], [10.609, 4.7, 22.904], [6.465, 9.953, 22.622], [9.236, 4.698, 24.373], [3.94, 6.46, 22.429], [10.603, 1.204, 22.906], [4.693, 3.078, 18.252], [5.351, 8.206, 22.914], [3.938, 9.958, 22.426], [7.938, 9.953, 24.007], [9.198, 2.944, 22.421], [3.538, 6.328, 20.312], [7.941, 6.452, 24.007], [7.942, 2.949, 24.005], [6.921, 10.063, 16.655], [10.566, 4.742, 20.788], [3.98, 8.21, 24.386], [4.261, 2.946, 20.167], [9.836, -0.228, 18.635], [9.191, 6.454, 22.422], [3.938, 10.135, 20.294], [1.085, 0.908, 19.077], [1.539, 8.205, 24.434], [10.188, 1.116, 20.803], [2.688, 6.454, 24.011], [9.32, 3.054, 20.264], [6.474, 2.952, 22.613], [0.292, 2.813, 18.906], [2.823, 2.826, 15.478], [1.92, 4.592, 14.923], [1.225, 2.952, 22.614], [6.797, 4.7, 24.434], [8.768, 3.141, 15.56], [5.211, 1.184, 20.799], [1.884, 6.817, 19.405], [2.69, 2.952, 24.008], [3.063, 5.98, 15.778], [2.839, 1.518, 19.974], [1.218, 6.454, 22.621], [4.918, 8.135, 20.754], [1.216, 9.955, 22.62], [9.74, 6.475, 20.211], [2.686, 9.955, 24.01], [9.232, 8.204, 24.377], [8.708, 6.006, 12.892], [8.955, 9.676, 20.332], [3.981, 1.205, 24.383], [3.947, 2.951, 22.425], [6.632, 6.229, 19.983], [6.466, 6.455, 22.623], [1.545, 4.702, 24.434], [10.602, 8.205, 22.906], [5.358, 4.702, 22.91], [8.7, 7.678, 16.12], [0.243, 3.64, 15.572], [7.164, 6.742, 17.982], [9.188, 9.955, 22.42], [2.081, 9.64, 19.716], [7.986, 2.115, 19.244], [6.792, 8.203, 24.437], [9.791, 6.329, 18.191], [1.849, 0.551, 17.286], [1.539, 1.208, 24.435], [5.32, 4.817, 20.809], [6.156, 8.783, 17.908], [2.873, 4.434, 20.077], [3.985, 4.703, 24.379], [9.232, 1.199, 24.38], [5.314, 5.801, 16.405], [2.258, 8.631, 17.708], [4.814, 2.106, 16.346], [3.761, 7.164, 13.536], [4.842, 6.432, 18.764], [7.345, 10.133, 10.668], [4.777, 2.917, 12.868], [5.264, 4.013, 15.559], [8.274, 4.98, 16.39], [7.284, 8.607, 14.7], [1.078, 1.234, 15.295], [8.128, 4.96, 20.057], [1.492, 4.664, 18.273], [10.389, 8.296, 20.793], [9.565, 1.512, 16.477], [7.137, 2.265, 16.519], [4.466, 9.676, 18.387], [5.095, 0.833, 14.546]]}, "run_times": ["melt and quench of 2 cells with the learned potential PET-MAD, 64 runs (162 atoms): 2,190 to 7,304 s each on 4 vCPUs (AMD EPYC, Intel Xeon).", "r²SCAN relaxation, 128 runs (162 atoms): 320 to 14,587 s each on 16 vCPUs (AMD EPYC, Intel Xeon).", "HSE06 single point, 3 runs (162 atoms): 591 to 923 s each on 16 vCPUs (AMD EPYC)."]}